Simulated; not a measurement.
{"formula": "Ba14Cu2In4N7", "space_group": "P2/m", "property": "plasma frequency and Fermi velocity", "method": {"name": "r²SCAN+rVV10", "program": "The DFT code and BoltzTraP2 26.3.1", "known_error": "In our tests on 28 metals, its plasma frequencies missed the measured ones by 13% in the median and were mostly too high, most of all in the magnets Fe and FeSn, at 1.7 and 2.6 times the measured."}, "notes": ["BoltzTraP2 interpolated the bands from 158 irreducible k-points. The sums over the Fermi surface are at 300 K, without spin–orbit coupling. The plasma frequency is Drude's, unscreened. All electrons are taken to have one mean free path λ, which isn't calculated. Correlations that make electrons heavier are left out.", "These are the figures of the magnetic order that is given, and can change much with that order.", "The remaining notes are on the crystal's structure and ground state.", "r²SCAN+rVV10 can give a metal moments that are too large, or that the real one lacks, and can choose the wrong order."], "caution": "Some of these results are doubtful; see the notes after them.", "structure": {"cell": {"a": 9.206, "b": 8.061, "c": 21.632, "beta": 102.27}, "sites": [["Ba", "1a", 0, 0, 0], ["Ba", "1b", 0, 0.5, 0], ["Ba", "2k", 0, 0.2494, 0.5], ["Ba", "2m", 0.1146, 0, 0.1981], ["Ba", "2m", 0.2463, 0, 0.4116], ["Ba", "2m", 0.3353, 0, 0.5922], ["Ba", "2m", 0.414, 0, 0.7882], ["Ba", "2n", 0.2494, 0.5, 0.4169], ["Ba", "2n", 0.3293, 0.5, 0.591], ["Ba", "4o", 0.0766, 0.2573, 0.6899], ["Ba", "4o", 0.2491, 0.2498, 0.8915], ["Ba", "4o", 0.3395, 0.2667, 0.0865], ["Cu", "1d", 0.5, 0, 0], ["Cu", "1e", 0.5, 0.5, 0], ["Cu", "2l", 0.5, 0.2423, 0.5], ["In", "2n", 0.1436, 0.5, 0.1967], ["In", "2n", 0.4337, 0.5, 0.7794], ["In", "4o", 0.3708, 0.3014, 0.2835], ["N", "2m", 0.0573, 0, 0.6171], ["N", "2m", 0.1482, 0, 0.8051], ["N", "2m", 0.4807, 0, 0.9128], ["N", "2n", 0.047, 0.5, 0.6021], ["N", "2n", 0.2947, 0.5, 0.9945], ["N", "4o", 0.3008, 0.2407, 0.5025]], "relaxed_in": "r²SCAN+rVV10", "starting_structure": "a measured one from the Crystallography Open Database"}, "values": {"plasma_frequency_eV": 0.38, "rms_fermi_velocity_1e5_m_per_s": 1.03, "resistivity_times_mean_free_path_1e-16_ohm_m2": 386, "lowest_plasma_frequency_eV": 0.21, "highest_plasma_frequency_eV": 0.54, "resistivity_times_mean_free_path_along_best_axis_1e-16_ohm_m2": 205, "resistivity_times_mean_free_path_along_worst_axis_1e-16_ohm_m2": 953}, "ground_state": {"method": "r²SCAN+rVV10", "program": "dft", "energy_above_hull_meV_per_atom": 51, "magnetic_order": "antiferromagnetic"}, "notes_on_the_results": {"notes": ["The plasma frequency is 0.54 eV along a, 0.30 along b and 0.21 normal to the ab plane, with a root mean square of 0.38. On their own k-mesh, these sums have 0.15 states per eV and atom at the Fermi level.", "The resistivity times λ is 205 × 10⁻¹⁶ Ω m² along a, 539 along b and 953 normal to the ab plane, with a harmonic mean of 386.", "In this method it has few carriers, whose number rests on a slight overlap of the bands, so these figures are only rough.", "The remaining notes are on the crystal's structure and ground state.", "The ground state's bands, in r²SCAN+rVV10, touch or overlap only slightly, and that functional can close a real gap."]}, "run_times": {"this_property": ["r²SCAN+rVV10 single point with band energies, 14 runs (108 atoms, 36 k-points, spin-polarised): from 6.4 min (bands at 12 k-points) to 29 min (bands at 104 k-points) on 16 vCPUs (AMD EPYC), summing to 4.9 h.", "BoltzTraP2, band interpolation and Boltzmann transport, 4 runs (108 atoms, 46 bands): from 3 s (12 irreducible k-points) to 6 s (158 irreducible k-points) on 4 vCPUs (AMD EPYC), summing to 16 s.", "Together these used 78 vCPU-hours."]}}